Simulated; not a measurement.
{"title": "Further dissociation, on bare Ta(110): first AlMe₃ monomer dissociates at its bond to Me; and in this step the fragment gives Me to the face", "sort": "further dissociation", "process": "Steps of this sort occur in chemical vapour and atomic layer deposition. These molecules and this surface are one of many combinations that were calculated for comparison, and need not be a working process.", "equation": "AlMe₂* → AlMe* + Me*", "notation": "A star marks what is bound to the surface. Me is methyl.", "surface": "bare Ta(110), carrying the product of AlMe₃ → AlMe₂* + Me*. As first prepared, its Al atom was bonded to four Ta of the face's own", "molecules": ["AlMe₃, trimethylaluminium (TMA)"], "series": [{"series": "on several surfaces: first AlMe₃ monomer dissociates at its bond to Me; and in this step the fragment gives Me to the face", "what_changes": "the surface", "here": "bare Ta(110)"}, {"series": "on bare Ta(110): AlMe₃ monomer loses one Me after another, the first as it arrives from the gas", "what_changes": "the number of ligands already lost", "here": 1}], "method": {"slab": "The slab was cut from the bulk crystal, with 4 atomic layers. The lowest 2 are held at the bulk's places. The cell has r²SCAN+rVV10's own lattice constants. For this record DFT relaxed all but the 32 held atoms of the slab's 77 (AlTa₆₄C₃H₉), in a periodic cell of 11.41 by 11.41 Å at 109° (1.23 nm²) that is 25 Å high.", "dft": "Plane-wave PAW DFT in our DFT code, with a cutoff of 510 eV (around which the plane waves fade out), a 3×3 mesh of k-points shifted from Γ by 0.5 and 0.5 of a step, Gaussian smearing of 0.2 eV and a dipole correction. Structures were converged on r²SCAN+rVV10's own forces, to 0.03 eV/Å unless a doubt says otherwise, by our optimiser, in which a learned potential only chooses the next point. Each energy is then a single point with a search for lower electronic states, magnetic ones included. The values in rev-vdW-DF2 and RPBE are such single points on r²SCAN+rVV10's structures, and not those methods' own minima or saddles. RPBE has no dispersion term, so can put a state that dispersion binds, as it does a large adsorbed molecule, far too high.", "search": "Paths were searched with the potential PET-MAD (PET-MAD-S 1.6, learned from r²SCAN without spin), with D3(BJ) added. From 6 choices of reacting atoms it relaxed 216 poses with the bonds half made, tried to climb from 33 of them to saddles, and drove the bonds from 20 other starts, and found 32 paths, repeats included. The choices were of these sorts: towards a Ta atom bonded to one Al, one C and ten Ta; towards a Ta atom bonded to ten Ta; towards a Ta atom bonded to one Al and ten Ta. A second learned potential made 151 further searches for saddles. 9 of the lowest paths were then tried in DFT. The record gives one that runs downhill from the gas if there is one, and otherwise the lowest, preferring those without side reactions. Each saddle has a negative curvature in DFT, and was followed down on both sides. A lower path, or another reaction altogether, may exist.", "zero_point_terms": "They are harmonic, from the vibrations of 14 atoms at and around the reacting bonds, with all the others held. Each is for r²SCAN+rVV10's own states, and needn't suit a method whose value is between others.", "warnings": "The optimiser's points go through the program's interface for dynamics, which can warn of a trajectory's energy whenever the search jumps to an unrelated structure. A real change of electronic state at a given structure shows against its single point, and is then listed as a doubt."}, "known_errors": ["This sort of step hasn't been checked against measurements. Where 17 of our saddles' energies from the gas were set against experiments, mostly for small molecules on silicon and metals, r²SCAN+rVV10 was off by 0.38 eV on average (70% of their mean size), and too low in 16. On the same structures the error was 0.30 eV (55%) in rev-vdW-DF2, 0.28 eV (51%) in RPBE.", "In 97 random steps of this kind, searched with one potential, a second search with twice the tries found a path more than 0.1 eV lower, or one with no barrier, in 16, where barriers averaged 0.9 eV. Three slower ones hadn't ended, and neither search can find a mechanism that wasn't among its routes.", "On our structures, mostly of non-metals, VASP's single points repeated 133 of r²SCAN+rVV10's barriers to 0.008 eV on average (1% of their mean size), and 159 reaction energies to 0.012 eV (1%). A finer k-mesh moved such values by under 0.01 eV on average (under 1%), and by 0.17 eV at most.", "Energies are electronic ones, extrapolated to no smearing, with no zero-point, thermal or entropy terms and no spin–orbit coupling. They hold for this slab and coverage, and the slab's size wasn't varied for this case."], "doubts": ["Some of these results are doubtful; see the notes after them."], "reacting_bonds": {"site_and_mechanism": "towards a Ta atom bonded to one Al, one C and ten Ta", "bonds_to_break": ["Al65–C70"], "pairs_that_the_search_drew_together": ["C70–Ta62"]}, "outcome": "One saddle was found on the path.", "values": [{"quantity": "barrier", "definition": "The energy of the saddle less that of the surface before the step.", "eV": {"r²SCAN+rVV10": 0.04, "rev-vdW-DF2": 0.02, "RPBE": 0.01}, "agreement": "The slab's 2 methods with dispersion span 0.02 eV.", "zero_point_term_to_add_eV": {"r²SCAN+rVV10": 0.01}}, {"quantity": "reverse barrier", "definition": "The energy of the saddle less that of the path's end.", "eV": {"r²SCAN+rVV10": 0.25, "rev-vdW-DF2": 0.26, "RPBE": 0.34}, "agreement": "The slab's 2 methods with dispersion span 0.01 eV, or 4% of r²SCAN+rVV10's value.", "zero_point_term_to_add_eV": {"r²SCAN+rVV10": -0.07}}, {"quantity": "reaction energy", "definition": "The energy of the path's end less that of the surface before the step. It's negative where the step releases energy. The product is the minimum in which this path ends, and may not be the lowest.", "eV": {"r²SCAN+rVV10": -0.2, "rev-vdW-DF2": -0.24, "RPBE": -0.33}, "agreement": "The slab's 2 methods with dispersion agree on the sign, and span 0.04 eV, or 20% of r²SCAN+rVV10's value. RPBE, without dispersion, has the same sign as r²SCAN+rVV10.", "zero_point_term_to_add_eV": {"r²SCAN+rVV10": 0.08}}, {"quantity": "reaction energy to the lowest product found", "definition": "The same equation's energy, to the lowest product of a separate search over sites and conformers, which a learned potential proposed and DFT relaxed. No path to that product was calculated. This case's series take this value. Its route or site, before it relaxed: towards a Ta atom bonded to one Al and ten Ta. In it Al65 is bonded to C70, Ta50, Ta61, Ta49 and Ta62; C74 is bonded to H75, H76, H77, Ta57, Ta60 and Ta61.", "eV": {"r²SCAN+rVV10": -0.54, "rev-vdW-DF2": -0.6, "RPBE": -0.72}, "agreement": "The slab's 2 methods with dispersion agree on the sign, and span 0.06 eV, or 11% of r²SCAN+rVV10's value. RPBE, without dispersion, has the same sign as r²SCAN+rVV10."}], "rate_constants": {"about": "log₁₀ of rates in s⁻¹ over one saddle at one site, by harmonic transition-state theory. Each takes its method's energies, and r²SCAN+rVV10's quantum vibrations of the atoms that the zero-point terms cover, with those under 50 cm⁻¹ raised to that. The spread is that of the methods with dispersion. It isn't the whole error, since tunnelling, other paths, anharmonic motion and the other atoms' entropy are left out. None is given where a barrier is too low for the theory, or from a molecule that the method binds by under 3kT. They haven't been checked against measurements, and aren't rates of growth or etching.", "tables": [{"of": "Backwards from the path's end over the saddle.", "rates": [{"celsius": 100, "log10_per_second": {"r²SCAN+rVV10": 9.5, "rev-vdW-DF2": 9.4, "RPBE": 8.3}, "spread_in_decades": 0.1}, {"celsius": 200, "log10_per_second": {"r²SCAN+rVV10": 10.1, "rev-vdW-DF2": 10.0, "RPBE": 9.1}, "spread_in_decades": 0.1}, {"celsius": 300, "log10_per_second": {"r²SCAN+rVV10": 10.4, "rev-vdW-DF2": 10.3, "RPBE": 9.6}, "spread_in_decades": 0.1}, {"celsius": 400, "log10_per_second": {"r²SCAN+rVV10": 10.6, "rev-vdW-DF2": 10.6, "RPBE": 9.9}, "spread_in_decades": 0.0}]}]}, "states": {"about": "All of these are r²SCAN+rVV10's, unless a key names another method. An atom's number is its place in the cell, and a bonded neighbour is any atom within about 1.3 times the sum of the covalent radii, which at a saddle can be a mere contact. Energies count from the surface before the step, with any arriving gas far away. An imaginary wavenumber is from DFT's curvature along a direction that the optimiser's model gave, so its size is a lower limit. A d band's centre is taken from 10 eV below the Fermi level to 5 eV above. The dipole is the whole cell's, and is positive where its positive end is on top.", "in_order": [{"state": "the surface before the step", "is": "a minimum", "energy_eV": 0.0, "lengths_Å": {"Al65–C70": 2.23, "C70–Ta62": 2.4}, "bonded_neighbours_Å": {"Ta62": "H71 2.15, C70 2.40, C66 2.47, 10 Ta at 2.86 to 3.37, Al65 3.01", "Al65": "C74 1.96, C70 2.23, Ta61 2.73, Ta50 2.75, Ta62 3.01, Ta49 3.12", "C70": "H73 1.10, H72 1.19, H71 1.24, Al65 2.23, Ta50 2.32, Ta62 2.40, Ta51 2.58"}, "bader_charges_e": {"Ta62": 0.46, "Al65": 1.25, "C70": -1.03}, "work_function_eV": 4.45, "d_band_centres_from_the_fermi_level_eV": {"Ta62": 0.54}, "dipole_e_Å": 0.4}, {"state": "the path's start", "is": "a minimum", "energy_eV": 0.0, "lengths_Å": {"Al65–C70": 2.23, "C70–Ta62": 2.39}}, {"state": "the saddle", "is": "a saddle", "energy_eV": 0.04, "lengths_Å": {"Al65–C70": 2.58, "C70–Ta62": 2.39}, "imaginary_wavenumber_per_cm": 147, "bonded_neighbours_Å": {"Ta62": "C70 2.39, C66 2.47, 10 Ta at 2.83 to 3.40, Al65 3.19", "Al65": "C74 1.96, Ta61 2.70, Ta50 2.78, Ta49 2.96, Ta62 3.19", "C70": "H73 1.10, H72 1.16, H71 1.19, Ta50 2.36, Ta62 2.39, Ta51 2.50"}, "bader_charges_e": {"Ta62": 0.46, "Al65": 1.04, "C70": -0.83}, "work_function_eV": 4.38, "dipole_e_Å": 0.44}, {"state": "the path's end", "is": "a minimum", "energy_eV": -0.2, "lengths_Å": {"Al65–C70": 3.32, "C70–Ta62": 2.54}, "bonded_neighbours_Å": {"Ta62": "C66 2.48, C70 2.54, 10 Ta at 2.83 to 3.35", "Al65": "C74 1.95, Ta49 2.71, Ta61 2.76, Ta50 3.01", "C70": "H73 1.10, H71 1.12, H72 1.12, Ta50 2.38, Ta51 2.40, Ta62 2.54"}, "bader_charges_e": {"Ta62": 0.4, "Al65": 0.81, "C70": -0.65}, "work_function_eV": 4.26, "dipole_e_Å": 0.52, "other_bonds_since_the_reactants": "Ta51–H72, Ta62–Al65 and Ta62–H71 parted"}]}, "structures": {"about": "Positions in Å of the reacting groups and the atoms that hold them, with the vacuum along +z. The slab is periodic in its plane, so two bonded atoms may be printed a cell apart. The minima and saddles are r²SCAN+rVV10's.", "the path's start": "Ta49 3.79 5.35 12.93; Ta50 3.02 8.05 12.91; Ta51 1.90 10.81 12.92; Ta61 0.93 5.31 12.86; Ta62 0.05 8.03 13.04; Al65 1.89 6.69 15.01; C70 1.66 8.86 14.60; H71 0.77 9.65 14.22; H72 2.70 9.43 14.43; H73 1.56 9.01 15.68; C74 1.88 6.55 16.97", "the saddle": "Ta49 3.81 5.36 12.91; Ta50 2.96 8.05 12.93; Ta51 1.93 10.81 12.95; Ta61 0.92 5.31 12.86; Ta62 0.08 8.01 13.04; Al65 2.05 6.47 15.02; C70 1.59 8.97 14.61; H71 0.89 9.92 14.47; H72 2.67 9.38 14.60; H73 1.43 8.84 15.69; C74 1.99 6.54 16.97", "the path's end": "Ta49 3.86 5.32 12.86; Ta50 2.89 8.00 12.97; Ta51 1.89 10.75 12.93; Ta61 0.95 5.39 12.86; Ta62 0.01 8.12 13.03; Al65 2.46 5.92 15.10; C70 1.67 9.12 14.68; H71 1.76 10.16 15.07; H72 2.58 8.62 15.10; H73 0.86 8.71 15.29; C74 2.27 6.14 17.03"}, "notes_on_the_results": {"doubts": ["The search met a form of the surface 0.20 eV below the one that it began from, and energies count from the lower. A state that doesn't share that form may be too high by about as much."]}, "run_times": ["search for the lowest product with the learned potential PET-MAD and D3(BJ), 2 runs (77 atoms): 255 to 289 s each on 16 vCPUs (AMD EPYC).", "first guesses at the step's saddles with the learned potential PET-MAD and D3(BJ), 2 runs (77 atoms): 161 to 226 s each on 16 vCPUs (AMD EPYC, Intel Xeon).", "relaxations with a learned potential, and not DFT, 2 runs (77 atoms): 11 to 34 s each on one shared H100.", "checks of the proposed structures with the learned potential PET-MAD and D3(BJ), 3 runs (77 atoms): 18 to 74 s each on 8 vCPUs (AMD EPYC, Intel Xeon).", "r²SCAN+rVV10 relaxation in our DFT code, with the learned potential PET-MAD choosing the steps, 10 runs (64 to 77 atoms): 187 to 901 s each on 16 vCPUs (AMD EPYC, Intel Xeon).", "r²SCAN+rVV10 single point in our DFT code, with a search for lower electronic states, 13 runs (64 to 77 atoms): 1,110 to 6,183 s each on 16 vCPUs (AMD EPYC, AMD EPYC 9755, Intel Xeon, Intel Xeon 6975P-C).", "r²SCAN+rVV10 relaxation of a molecule in our DFT code, with the learned potential PET-MAD choosing the steps (13 atoms): 20 s on 8 vCPUs (AMD EPYC).", "r²SCAN+rVV10 single point of a molecule in our DFT code, with a search for lower electronic states (13 atoms): 33 s on 8 vCPUs (AMD EPYC).", "search for the step's paths with the learned potential PET-MAD and D3(BJ) (77 atoms): 1,592 s on 16 vCPUs (AMD EPYC).", "searches for saddles and their ends with a learned potential, and not DFT, 3 runs (77 atoms): 17 to 186 s each on one shared H100.", "turning groups about their bonds, with no energies: 4 s on 4 vCPUs (Intel Xeon).", "r²SCAN+rVV10 search for saddles and their ends in our DFT code, with the learned potential PET-MAD choosing the steps (77 atoms): 9,751 s on 16 vCPUs (AMD EPYC).", "rev-vdW-DF2 single point in our DFT code, with a search for lower electronic states (77 atoms): 1,335 s on 16 vCPUs (Intel Xeon).", "RPBE single point in our DFT code, with a search for lower electronic states, 2 runs (77 atoms): 1,130 to 1,285 s each on 16 vCPUs (AMD EPYC 9755).", "a run of our DFT code that needed more memory (77 atoms): 623 s on 16 vCPUs (AMD EPYC).", "rev-vdW-DF2 single point in our DFT code, with a search for lower electronic states (77 atoms): 522 s on 32 vCPUs (Intel Xeon).", "rev-vdW-DF2 single points on 2 structures in our DFT code, with a search for lower electronic states (77 atoms): 1,927 s on 16 vCPUs (Intel Xeon).", "RPBE single points on 2 structures in our DFT code, with a search for lower electronic states (77 atoms): 1,333 s on 16 vCPUs (AMD EPYC).", "r²SCAN+rVV10 force constants by finite differences in our DFT code, 3 runs (77 atoms): 7,460 to 9,063 s each on 16 vCPUs (Intel Xeon)."]}